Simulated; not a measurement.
{"formula": "BaSc2Bi2S", "space_group": "P4/mmm", "property": "optical response and colour of a metal", "method": {"name": "r²SCAN+rVV10", "program": "dft", "known_error": "In our tests on 21 metals, its reflectance near 633 nm missed the measured one by 4 percentage points in the median, but by 19 to 28 in copper, TiN and AuAl₂, and in an earlier test by 38 in VN."}, "notes": ["The spectrum is that of independent particles, without local fields or spin–orbit coupling. The free electrons' damping isn't calculated, but taken as 0.1 eV. The transitions between bands are smeared by 0.1 eV, and their lifetimes, which would smooth peaks and dips, are left out.", "A reflectance is a flat surface's at normal incidence, and the colour is that of its mirror reflection in daylight. They and ε are means over polarisations. The film is free-standing and has that mean ε, and the sunlight is AM1.5G. The sphere is far smaller than the wavelength, and a value for a range is a mean over photon energy. The dip is the lowest clear local minimum from 390 to 750 nm, and its place is only rough.", "The lowest plasmon is taken as the first energy at which ε₁ rises through zero with an ε₂ under 2, or under 5 if that zero is sharp. The strongest peak of energy loss can lie far higher. Over 8 eV ε₁ often grazes zero, so the plasmon can be many eV wide, and another zero could have counted. Its energy hasn't been tested against measurement."], "structure": {"cell": {"a": 4.905, "c": 7.188}, "sites": [["Ba", "1a", 0, 0, 0], ["Sc", "2e", 0, 0.5, 0.5], ["Bi", "2h", 0.5, 0.5, 0.233], ["S", "1b", 0, 0, 0.5]], "relaxed_in": "r²SCAN+rVV10", "starting_structure": "a calculated one from the Alexandria database"}, "values": {"unscreened_plasma_energy_of_free_electrons_eV": 2.9, "least_unscreened_plasma_energy_over_polarisations_eV": 2.38, "polarisation_of_plasmon_and_onset": "along c", "lowest_plasmon_eV": 10.39, "interband_onset_eV": null, "reflectance_percent": {"450 nm": 45, "550 nm": 44, "633 nm": 38, "650 nm": 37}, "permittivity_at_633_nm": {"ε1": 11, "ε2": 10}, "dip_in_reflectance": {"wavelength_nm": 700, "reflectance_percent": 35}, "interband_ε2": {"0.5 eV": 44, "0.75 eV": 14, "1 eV": 10, "1.25 eV": 9.2, "1.5 eV": 7.8, "2 eV": 11, "3 eV": 13, "5 eV": 6.1}, "colour_CIELAB": {"L*": 72, "a*": -4, "b*": -3, "C*": 5}, "sunlight_absorbed_by_an_opaque_piece_percent": 56, "daylight_through_a_10_nm_film_percent": 29, "width_of_hyperbolic_range_eV": 0.0, "absorption_of_a_small_sphere_in_water_um2_per_um3": {"400 to 700 nm": 14, "700 to 1350 nm": 7.7}, "mean_interband_ε2_from_800_to_2500_nm": 14}, "ground_state": {"method": "r²SCAN+rVV10", "program": "dft", "energy_above_hull_meV_per_atom": 7, "magnetic_order": "none"}, "notes_on_the_results": {"notes": ["The free electrons' plasma energy is 2.90 eV (2.4 across c and 3.7 along c). The plasmon is given for light polarised along c, where the crystal conducts best. That polarisation's ε₁ first rises through zero at 1.67 eV, but with an ε₂ of 6.0 that is too damped to count as a plasmon. The lowest zero that is sharp, or has little loss, is the plasmon at 10.39 eV.", "Up to 8 eV, the mean ε₂ of the transitions between bands has local peaks of 45 at 0.5 eV and 16 at 2.5 eV. For light polarised along c, the ε₂ of the transitions between bands is already over 1 at 0.3 eV, the lowest energy that is looked at, so no onset is given. A clear window, in which it stays under 1 just above the plasmon, is looked for only where the plasmon lies under 5 eV.", "At 633 nm, depending on the polarisation, it reflects 41% across c and 31% along c, a contrast of 9 points by the unrounded values.", "Between 0.5 and 5 eV, a small sphere of it in water absorbs with its most prominent peak at 1.60 eV, where its cross-section for each volume is 12 μm² per μm³ and ε is −1.8 + 6.3i for the polarisation that absorbs most. By 5 eV that cross-section has risen further, to 78. The sphere's plasmon needs ε₁ near −3.5 and a small ε₂.", "From 3.67 eV to 4.77 eV, ε₁ is negative for one polarisation and positive for another, and that is the widest of several such stretches. But to count as hyperbolic it has to be larger in size than ε₂ in both, and no such range is 0.05 eV wide. Within that stretch it comes nearest at 4.12 eV, where ε is 2.4 + 7.5i across c and −3.8 + 8.9i along c."]}, "run_times": {"this_property": ["r²SCAN+rVV10 single point with independent-particle optics (6 atoms, 384 k-points, 63 empty bands): 7.7 min on 4 vCPUs (AMD EPYC)."]}}